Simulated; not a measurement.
{"formula": "Rh2Pt6Sn", "space_group": "P4_2/mnm", "property": "electric field gradients and quadrupole couplings", "method": {"name": "r²SCAN", "program": "dft", "known_error": "These runs use's own PAW data, which differ from the ground state's."}, "notes": ["The gradients are for atoms at rest. Vzz is the tensor's principal value of largest size. A site's number counts its element's sites in the structure's order.", "Spin–orbit coupling is left out, which can move the gradients at and beside Pt and Sn. In our tests it moved some heavy elements' by next to nothing, and Bi's in Bi₂Se₃ by over half."], "caution": "Some of these results are doubtful; see the notes after them.", "values": {"sites": {"Rh": {"Vzz_1e21_V_per_m2": 1.14, "asymmetry": 0.2}, "Pt1": {"Vzz_1e21_V_per_m2": -3.11, "asymmetry": 0.44, "Vzz_axis": "at right angles to c"}, "Pt2": {"Vzz_1e21_V_per_m2": 2.22, "asymmetry": 0.5, "Vzz_axis": "at right angles to c"}, "Sn": {"Vzz_1e21_V_per_m2": 3.82, "asymmetry": 0.54}}}, "structure": {"cell": {"a": 8.372, "c": 3.938}, "sites": [["Rh", "4f", 0.3364, 0.3364, 0], ["Pt", "4g", 0.3315, 0.6685, 0], ["Pt", "8i", 0.0022, 0.3322, 0], ["Sn", "2a", 0, 0, 0]], "relaxed_in": "r²SCAN", "starting_structure": "a calculated one from the Alexandria database"}, "ground_state": {"method": "r²SCAN", "program": "dft", "energy_above_hull_meV_per_atom": 25, "magnetic_order": "none"}, "notes_on_the_results": {"notes": ["At Pt1, a coarser mesh of k-points changes the gradient by 8%.", "At Pt2, a coarser mesh of k-points changes the gradient by 9%.", "By Löwdin's projections in the DFT code, Pt1's d orbitals hold 8.98 electrons, and dxy + dx²−y² − (dxz + dyz)/2 − dz² is +0.07, with z along the axis of Vzz; Pt2's d orbitals hold 8.96 electrons, and dxy + dx²−y² − (dxz + dyz)/2 − dz² is +0.04, with z along the axis of Vzz. These counts move charge from anions to cations, so they compare only between sites with like neighbours, and to about 0.03 electron. A positive imbalance makes Vzz more positive, but uneven p orbitals, which aren't counted, often outweigh it.", "The gradient at Pt1 and Pt2 is what is left of large parts that cancel.", "At Rh and Sn, a coarser mesh of k-points may change the gradient by up to a quarter, or by 0.04 × 10²¹ V/m² where it is small.", "We haven't compared a gradient at Pt1 and Pt2 with measurement, so the known error doesn't cover it."]}, "run_times": {"this_property": ["r²SCAN single point with electric field gradients (18 atoms, 704 k-points): 2.5 min on 4 vCPUs (Intel Xeon).", "r²SCAN single point with electric field gradients on a coarser k-mesh as a check (18 atoms, 350 k-points): 94 s on 4 vCPUs (Intel Xeon).", "r²SCAN single point (18 atoms, 350 k-points): 32 s on 16 vCPUs (Intel Xeon).", "Together these used 25 vCPU-minutes."]}}